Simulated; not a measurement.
{"formula": "HgSe", "space_group": "F-43m", "property": "the optical frequencies, with the atoms that move in each", "method": {"name": "lattice dynamics at Γ, starting from the crystal as relaxed in PBE", "program": "our DFT code", "run_in": "PBE", "as_run": ["Our DFT code calculated the vibrations at Γ by perturbation theory in PBE, for the relaxed crystal."], "in_general": "The harmonic frequencies at the zone centre of the primitive cell are calculated in the ground state's own method and magnetic order, for a metal or an insulator. They leave out the longitudinal shift, anharmonicity and the rest of the zone, so they can't show that a crystal is stable. Against 15 or more crystals' measurements, r²SCAN's and HSE06's highest frequency was typically 2 or 3% off, more if soft. Our DFT code gives the force constants, or VASP the forces on displaced atoms, from which our own scripts take them. The scripts impose the crystal's symmetry and the acoustic sum rule, and find the modes."}, "notes": ["Our DFT code calculated the vibrations at Γ by perturbation theory in PBE, for the relaxed crystal."], "values": {"lowest_optical_vibration_at_Γ_in_cm⁻¹": 110, "highest_vibration_at_Γ_without_the_longitudinal_shift_in_cm⁻¹": 110}, "structure": {"cell": {"a": 6.26}, "sites": [["Hg", "4a", 0, 0, 0], ["Se", "4c", 0.25, 0.25, 0.25]], "relaxed_in": "PBE", "starting_structure": "a measured one from the Crystallography Open Database"}, "notes_on_the_results": {"notes": ["Optical vibrations at Γ in cm⁻¹: 110 (×3). Its kinetic energy is 72% Se and 28% Hg.", "Each element's frequency in cm⁻¹, if one of its atoms moved in every primitive cell, all in step, with the other atoms held, as a root mean square over sites and directions: Hg 59 and Se 93. The root mean square of all the frequencies at Γ, with the three acoustic ones as zero, is 78 cm⁻¹."]}, "run_times": {"this_calculation": ["Our DFT code, PBE DFPT Γ-point phonons with their ground state (2 atoms, 15×15×15 k-mesh): 25 s on 4 vCPUs (Intel Xeon)."]}}